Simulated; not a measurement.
{"formula": "Mg3CuZn2", "space_group": "Cmmm", "property": "optical response and colour of a metal", "method": {"name": "r²SCAN", "program": "dft", "known_error": "In our tests on 21 metals, its reflectance near 633 nm missed the measured one by 4 percentage points in the median, but by 19 to 28 in copper, TiN and AuAl₂, and in an earlier test by 38 in VN."}, "notes": ["The spectrum is that of independent particles, without local fields or spin–orbit coupling. The free electrons' damping isn't calculated, but taken as 0.1 eV. The transitions between bands are smeared by 0.1 eV, and their lifetimes, which would smooth peaks and dips, are left out.", "A reflectance is a flat surface's at normal incidence, and the colour is that of its mirror reflection in daylight. They and ε are means over polarisations. The film is free-standing and has that mean ε, and the sunlight is AM1.5G. The sphere is far smaller than the wavelength, and a value for a range is a mean over photon energy.", "The lowest plasmon is taken as the first energy at which ε₁ rises through zero with an ε₂ under 2, or under 5 if that zero is sharp. The strongest peak of energy loss can lie far higher. Over 8 eV ε₁ often grazes zero, so the plasmon can be many eV wide, and another zero could have counted. Its energy hasn't been tested against measurement."], "structure": {"cell": {"a": 4.598, "b": 13.778, "c": 3.135}, "sites": [["Mg", "2a", 0, 0, 0], ["Mg", "4i", 0, 0.3401, 0], ["Cu", "2c", 0.5, 0, 0.5], ["Zn", "4j", 0, 0.17, 0.5]], "relaxed_in": "r²SCAN", "starting_structure": "a calculated one from the Alexandria database"}, "values": {"unscreened_plasma_energy_of_free_electrons_eV": 8.2, "least_unscreened_plasma_energy_over_polarisations_eV": 8.02, "polarisation_of_plasmon_and_onset": "none, as they are those of the mean ε", "lowest_plasmon_eV": 12.25, "interband_onset_eV": null, "reflectance_percent": {"450 nm": 82, "550 nm": 86, "633 nm": 88, "650 nm": 88}, "permittivity_at_633_nm": {"ε1": -33, "ε2": 13}, "interband_ε2": {"0.5 eV": 49, "0.75 eV": 41, "1 eV": 50, "1.25 eV": 65, "1.5 eV": 33, "2 eV": 12, "3 eV": 4.9, "5 eV": 2.1}, "plasmonic_quality_−ε1/ε2_at_633_nm": 2.4, "colour_CIELAB": {"L*": 94, "a*": 1, "b*": 3, "C*": 3}, "sunlight_absorbed_by_an_opaque_piece_percent": 15, "daylight_through_a_10_nm_film_percent": 22, "width_of_hyperbolic_range_eV": 0.0, "absorption_of_a_small_sphere_in_water_um2_per_um3": {"400 to 700 nm": 7.8, "700 to 1350 nm": 1.6}, "mean_interband_ε2_from_800_to_2500_nm": 49}, "ground_state": {"method": "r²SCAN", "program": "dft", "energy_above_hull_meV_per_atom": 81, "magnetic_order": "none"}, "notes_on_the_results": {"notes": ["The free electrons' plasma energy is 8.20 eV (8.4 along a, 8.2 along b and 8.0 along c). With the transitions between bands, the lowest plasmon lies at 12.25 eV, where the mean ε₁ rises through zero and ε₂, with the free electrons' part, is 0.48.", "Up to 8 eV, the mean ε₂ of the transitions between bands has a local peak of 71 at 1.2 eV. It is already over 1 at 0.3 eV, the lowest energy that is looked at, so no onset is given. A clear window, in which it stays under 1 just above the plasmon, is looked for only where the plasmon lies under 5 eV.", "The absorption of a small sphere of it in water has no strong, clear peak between 0.5 and 5 eV, but rises to 159 μm² per μm³ by 5 eV. The sphere's plasmon needs ε₁ near −3.5 and a small ε₂."]}, "run_times": {"this_property": ["r²SCAN single point with independent-particle optics (6 atoms, 560 k-points, 140-point k-mesh for the optics, 70 bands, k·p interpolation between the k-points): 47 s on 4 vCPUs (AMD EPYC)."]}}